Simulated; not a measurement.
{"formula": "Tl2Ta2(HP5O16)(PO4)2", "space_group": "P2_1/m", "property": "orbital make-up of the electronic states", "method": {"name": "r²SCAN, with Löwdin's projections of the states", "program": "our DFT code", "known_error": "In our tests on 61 crystals, our DFT code and VASP agreed within 0.05 eV on a centre and 1 point on a share nine times in ten, but another choice of orbitals often changes a share by 10 to 60% of itself, and typically moves a centre by 0.1 eV, or by 0.3 for an early metal's d and 0.7 for a metal's p."}, "notes": ["Our DFT code projects the states on free atoms' orbitals, made orthogonal by Löwdin's method, and our own script averages over energy, so counts and shares are approximate.", "A shell's centre is the mean energy of the middle 80% of its filled states, over all its element's atoms, and its marks are the means around their 10% and 90% points. Its count includes its share of the bonds, so a formally empty shell has one too.", "Energies are from the valence-band top, and states are counted down to −12 eV, or −17 for Tl 6s. A shell may have gaps between its marks, so its centre is a mean and needn't be a level. Weight in a distant band can pull a mark far out, and the centre too.", "The shares of the highest filled and the lowest empty state are means over any states that are degenerate with them. Those within 0.3 eV can differ, since a flatter band nearby can outweigh that state.", "The rest of the states lies in shells that aren't named, such as most elements' outer s, or in no orbital, as between the atoms. Most metals' empty p shells aren't projected on, so their neighbours' counts and shares take in part of that weight.", "These states are calculated without spin–orbit coupling, which would split Ta 5d and Tl 6p.", "The remaining notes are on the crystal's structure and ground state.", "In a wide-gap oxide of Ti, V, Nb, Ta, Mo or W, the gap in r²SCAN is typically 0 to 15% below the measured edge of absorption, by our tests."], "caution": "Some of these results are doubtful; see the notes after them.", "values": {"filled_shells": {"Tl 6s": {"electrons_per_atom": 1.9, "centre_eV": -1.63, "lower_mark_eV": -4.5, "upper_mark_eV": -0.1}, "Tl 6p": {"electrons_per_atom": 0.5, "centre_eV": -3.19, "lower_mark_eV": -5.6, "upper_mark_eV": -0.9}, "Ta 5d": {"electrons_per_atom": 2.3, "centre_eV": -5.55, "lower_mark_eV": -9.0, "upper_mark_eV": -2.7}, "H 1s": {"electrons_per_atom": 0.3, "centre_eV": -8.83, "lower_mark_eV": -10.3, "upper_mark_eV": -4.8}, "P 3p": {"electrons_per_atom": 1.1, "centre_eV": -6.04, "lower_mark_eV": -9.4, "upper_mark_eV": -2.3}, "O 2p": {"electrons_per_atom": 4.9, "centre_eV": -3.63, "lower_mark_eV": -7.8, "upper_mark_eV": -1.1}}, "shares_within_0.3_eV_of_the_valence_band_top_percent": {"O 2p": 49, "Tl 6s": 44, "P 3p": 2, "Tl 6p": 1, "Ta 5d": 1, "the rest": 3}, "shares_within_0.3_eV_of_the_conduction_band_bottom_percent": {"Ta 5d": 71, "O 2p": 17, "P 3p": 5, "Tl 6p": 1, "the rest": 6}, "shares_of_the_highest_filled_state_percent": {"O 2p": 52, "Tl 6s": 42, "P 3p": 2, "Tl 6p": 1, "the rest": 2}, "shares_of_the_lowest_empty_state_percent": {"Ta 5d": 73, "O 2p": 13, "P 3p": 6, "Tl 6p": 2, "the rest": 6}}, "structure": {"cell": {"a": 5.158, "b": 18.541, "c": 10.834, "beta": 95.78}, "sites": [["Tl", "2e", 0.1781, 0.25, 0.225], ["Tl", "2e", 0.7328, 0.25, 0.4788], ["Ta", "4f", 0.1943, 0.5237, 0.3043], ["H", "2e", 0.1789, 0.25, 0.7724], ["P", "2e", 0.6138, 0.25, 0.8297], ["P", "4f", 0.175, 0.6262, 0.0346], ["P", "4f", 0.2672, 0.0978, 0.5441], ["P", "4f", 0.3368, 0.5849, 0.7985], ["O", "2e", 0.3571, 0.25, 0.745], ["O", "2e", 0.8457, 0.25, 0.7608], ["O", "4f", 0.0203, 0.0936, 0.6151], ["O", "4f", 0.0624, 0.1598, 0.0243], ["O", "4f", 0.1155, 0.5343, 0.7451], ["O", "4f", 0.1459, 0.578, 0.1466], ["O", "4f", 0.2512, 0.0303, 0.4574], ["O", "4f", 0.2926, 0.1662, 0.4773], ["O", "4f", 0.3123, 0.6604, 0.7568], ["O", "4f", 0.3292, 0.5774, 0.9467], ["O", "4f", 0.3998, 0.6831, 0.0801], ["O", "4f", 0.4065, 0.0469, 0.2215], ["O", "4f", 0.4995, 0.0818, 0.6442]], "relaxed_in": "r²SCAN", "starting_structure": "a calculated one from the Materials Project"}, "ground_state": {"method": "r²SCAN", "program": "our DFT code", "energy_above_hull_meV_per_atom": 0, "magnetic_order": "none"}, "notes_on_the_results": {"notes": ["What a shell has below the lowest energy that is counted, as in the 2s bands of N, O and F, is left out, so its count can be short. That limit may run through a band here, so the marks and centres of H 1s may depend on it."]}, "run_times": {"this_property": ["Our DFT code, r²SCAN single point with density of states (72 atoms, 45 k-points, 198-point k-mesh for the density of states): 5.4 min on 16 vCPUs (AMD EPYC)."]}}